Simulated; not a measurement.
{"formula": "Li3BS3", "space_group": "Pnma", "property": "point defect", "of": {"defect": "Be on B's site"}, "method": {"name": "r²SCAN supercell at one k-point, searched from several starting structures in PBEsol, corrected for its size, and set against HSE06's band edges", "program": "VASP 6.6.1, with our DFT code for the band edges and the permittivity, and pydefect 0.10.1 for the correction", "known_error": "Twenty-four acceptors' levels were 0.26 eV from measured ones on average, and mostly too deep, and localised holes were up to 0.8 eV too deep; formation energies were 0.5 eV off for Schottky and Frenkel pairs, nearly all in halides, and a like calculation of neutral oxygen vacancies was 0.8 eV off."}, "notes": ["Charges from +1 to −1 were calculated, in a supercell of 56 atoms whose images lie 10.2 Å apart. There, at one mean-value k-point, away from Γ, VASP relaxed ten defect structures with PBEsol, and then, with r²SCAN, the best at each charge that the defect held. A relaxation stops, often at its first step in the second functional, once it is predicted to gain under 4 meV more in the first or 8 meV in the second, and that gain is counted. One that runs out of steps may have up to 50 meV left. The size correction (after Kumagai and Oba) uses a static permittivity of 5.4 to 7.3 by axis.", "This Be has no valence electron left to give once the defect's charge is −1, so at +1 the further holes are on the host's atoms. Only the nearest neighbours are listed, so longer bonds may be left out. HSE06 often makes so wide a gap too narrow, by a few tenths of an eV or, in the widest, by over 2 eV, so levels may lie further from one edge or both than is given, and one just inside the true gap may be missed. The edges' error also passes into the formation energies of charged states, and of those with a shallow or localised carrier.", "The remaining notes are on the crystal's structure and ground state.", "The gap in r²SCAN is typically 20 to 30% too narrow, by our tests."], "caution": "Some of these results are doubtful; see the notes after them.", "structure": {"cell": {"a": 8.117, "b": 10.099, "c": 6.164}, "sites": [["Li", "4c", 0.0045, 0.25, 0.0479], ["Li", "8d", 0.17, 0.5095, 0.6039], ["B", "4c", 0.3809, 0.25, 0.8824], ["S", "4c", 0.2976, 0.25, 0.1584], ["S", "8d", 0.078, 0.5939, 0.2417]], "relaxed_in": "r²SCAN", "starting_structure": "a measured one from the Crystallography Open Database"}, "values": {"host_band_gap_eV": 4.13, "stable_charges": [1, 0, -1], "transition_levels": [{"charges": "+1/0", "above_valence_band_eV": null, "below_conduction_band_eV": null}, {"charges": "0/-1", "above_valence_band_eV": 1.35, "below_conduction_band_eV": 2.79, "kind": "hole localised at the defect"}], "formation_energy_with_fermi_level_at_valence_band_top_eV": {"+1": 0.81, "0": 1.18, "-1": 2.53}, "formation_energy_with_fermi_level_in_mid_gap_eV": 0.46, "growth_for_these_energies": {"favours_the_defect": "most", "chemical_potentials_from_elements_at_0_K_eV": {"Be": -2.44, "B": -1.46}, "in_equilibrium_with": ["elemental S", "solid Li₂S from the Materials Project", "solid BeS from the Materials Project"]}, "unpaired_electrons": {"+1": 0, "0": 1, "-1": 0}, "capture_of_a_carrier": {"charge_before": 0, "captures": "electron", "zero_phonon_line_eV": 2.79, "relaxation_energy_eV": 1.06, "mean_phonon_energy_meV": 43, "huang_rhys_factor": 24.9, "classical_barrier_to_nonradiative_capture_eV": 0.7, "emission_peak_if_radiative_eV": 1.73, "emission_width_at_300_K_eV": 0.61}}, "ground_state": {"method": "r²SCAN", "program": "our DFT code", "energy_above_hull_meV_per_atom": 0, "magnetic_order": "none"}, "notes_on_the_results": {"notes": ["Aligned by the mean electrostatic potential, HSE06's valence-band top lies 0.46 eV below r²SCAN's, and its conduction-band bottom 0.18 eV above r²SCAN's, whose gap is 3.49 eV with the supercell's settings. Unless it is said below, a deep level stays put while those edges move, so its depth changes by that edge's shift.", "The level (+1/0) isn't settled, since if the localised hole comes out too deep, it comes out too near the valence band. The crossing (+1/−1) doesn't depend on that, and lies 0.86 eV above the valence-band top. At the level (0/−1) the hole is localised on a pair of S that were 3.51 Å apart. Its energy is taken from the orbital that it empties, in the distorted cell with that orbital filled, since r²SCAN would spread it out, and moves with the valence-band top from r²SCAN to HSE06.", "At a charge of −1, it has 3 S at 2.02 Å, where B had 3 S at 1.83 Å. At a charge of +1, it has 3 S at 1.89 to 2.01 Å, where B had 3 S at 1.83 Å, and lies 0.4 Å off the site, and 3 Li atoms have moved 0.8 to 1.0 Å off their sites, and two S have formed a bond of 2.17 Å. At a charge of 0 the defect has the localised hole. It is shared by two S, which close from 3.51 to 3.05 Å and hold 44% of its orbital each.", "At a charge of 0 the defect can capture an electron from the conduction-band bottom, which frees 2.79 eV. The atoms then move, by 3.4 amu^½ Å in mass-weighted distance, and give 1.06 eV to phonons, so the emission peaks at 1.73 eV. Of that relaxation, 0.24 eV is the correction for the cell's size, mostly for the ions' polarisation beyond it. The motion and its forces are only those within the cell. By the forces that set off that motion, the phonons' mean energy is 43 meV, and so the Huang–Rhys factor is 25. That makes the band 0.50 eV wide at half its height in the cold, and 0.61 eV at 300 K. The two states' parabolas cross 0.70 eV up, which is the classical barrier to capture without light. Any error in HSE06's gap passes into these energies. Stiff modes rule the phonons' mean energy, so the Huang–Rhys factor is a lower bound. The electron is taken from its band's edge, though by this method it first traps itself in this crystal, by 0.31 eV, which would lower the zero-phonon line by as much. In our tests in GaN, this method's emission peaks were 0.15 to 0.9 eV too low.", "By this method a hole also traps itself in the perfect crystal, by 0.45 eV, so no more than the rest of its depth binds it to the defect.", "These numbers aren't settled, and are only for information. Counted from the valence-band top, the runs put the level (+1/0) at 0.37 eV.", "With the Fermi level less than 1.60 eV below the conduction-band bottom its energy is below zero, so it would form until it had pushed the Fermi level back.", "The remaining notes are on the crystal's structure and ground state.", "Only estimates put some other structures of this formula higher, so one may still be lower. They rest partly on a stored DFT result in ABINIT's r²SCAN, shifted by a fit to the scale of our DFT code's r²SCAN, and partly on a structure that a learned potential relaxed, and DFT didn't."]}, "run_times": {"this_property": ["Our DFT code, r²SCAN single point (28 atoms, 24 k-points): 9 s on 4 vCPUs (AMD EPYC).", "Our DFT code, HSE06 single point with band energies (28 atoms, 12 k-points, bands at 4 k-points): 93 s on 16 vCPUs (AMD EPYC).", "Our DFT code, r²SCAN single point with band energies (28 atoms, 54 k-points, bands at 4 k-points): 5 s on 16 vCPUs (AMD EPYC).", "Our DFT code, r²SCAN DFPT Γ-point phonons, permittivity and Born charges with their ground state (28 atoms, 24 k-points, further k-points of its own for the field's response): 48 s on 16 vCPUs (AMD EPYC).", "pydefect, finite-size charge corrections, 17 runs: 2 to 8 s each on 4 vCPUs (AMD EPYC), summing to 1.8 min.", "Its runs, timed or not, include those on the perfect crystal, and any on an element, but not those behind its hull of competing phases."]}}